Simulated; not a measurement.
{"formula": "Ca2MnBr6", "space_group": "P-31m", "property": "refractive index and optical absorption", "method": {"name": "r²SCAN+U+rVV10 by independent particles, moved to HSE06's gap, without excitons, local fields, phonons or spin–orbit coupling", "program": "dft", "known_error": "We have no test on magnets, and in our tests on 54 other crystals with direct gaps over 1.2 eV, it missed the refractive index measured below the gap by 3% on average."}, "notes": ["In a magnet one shift for all transitions is crude, and those within an ion's own shell, which colour many such crystals, are missing. Local fields would lower the index and the absorption most for light polarised perpendicular to its layers. In our tests on four layered semiconductors, that index less the one within the layers was 0.2 to 0.6 too high, so a large birefringence may be half the real one, and a small one many times too small or of the wrong sign.", "The onsets share the error of HSE06's gap. We have no test on such salts of divalent manganese, and in our tests on ten ionic halides without moments, to which it gave 4 to 6 eV, HSE06 was 1.1 to 2.6 eV narrower than the measured band gap.", "The remaining notes are on the crystal's structure and ground state.", "In our tests on five chlorides and bromides, the gap in r²SCAN with a U was up to 1.5 eV too narrow.", "r²SCAN+U+rVV10 can choose the wrong magnetic order, or give one to a crystal that really has none."], "caution": "The crystal's structure or ground state is in some doubt; see the notes after the results.", "values": {"refractive_index_at_long_wavelengths": 1.82, "electronic_permittivity": 3.31, "refractive_index_at_589_nm": 1.86, "refractive_index_at_589_nm_by_polarisation": {"across c": 1.87, "along c": 1.83}, "birefringence_at_long_wavelengths": 0.035, "birefringence_at_589_nm": 0.038, "abbe_number": 34, "onset_of_direct_absorption_at_1_per_μm_eV": 5.31, "onset_above_band_gap_eV": 0.23, "onset_of_direct_absorption_at_10_per_μm_eV": 5.82, "direct_absorption_at_589_nm_per_μm": 0, "efficiency_of_an_ideal_solar_cell_0.5_μm_thick_by_direct_absorption_percent": 0.0}, "structure": {"cell": {"a": 7.089, "c": 6.297}, "sites": [["Ca", "2c", "1/3", "2/3", 0], ["Mn", "1a", 0, 0, 0], ["Br", "6k", 0.3153, 0, 0.2464]], "relaxed_in": "r²SCAN+U+rVV10 (U = 1.7 eV on Mn)", "starting_structure": "a guess, made by putting other elements into another crystal's structure, and relaxing or resizing it with learned potentials"}, "ground_state": {"method": "r²SCAN+U+rVV10", "program": "dft", "energy_above_hull_meV_per_atom": 11, "magnetic_order": "antiferromagnetic", "kind_of_order_is_decided_in_this_method": false}, "notes_on_the_results": {"notes": ["Every transition is moved up by 0.74 eV, which makes the least direct gap 5.09 eV, as in HSE06. The band gap in HSE06 is 5.07 eV, and without phonons nothing is absorbed between the two.", "The transition across r²SCAN+U+rVV10's least direct gap is weak: its Kane energy 2|p|²/m is 0.05 eV, as a mean over polarisations (0.01 across c and 0.12 along c). That is summed over the 2 transitions within about 0.03 eV of the lowest. The first transition at that point whose mean Kane energy is 1 eV or more lies 1.25 eV higher.", "Some polarisation reaches 1 per μm at 5.13 eV, and at 5.64 eV all of them do, a spread of 0.51 eV. By axis, it is first reached at 5.64 eV across c and 5.13 eV along c. In between, the strongest absorption falls back to 0.13 per μm, at 5.43 eV.", "Up to 12 eV, the mean ε₂, smoothed by 0.1 eV, has a peak of 5.8 at 8.7 eV.", "The remaining notes are on the crystal's structure and ground state.", "The magnetic order is undecided, since the lowest states are too close to rank with confidence.", "The gap depends on the order: in r²SCAN+U+rVV10 and on the same k-points, another state, with a net moment of 5.0 μB per formula unit, has a gap that is 0.18 eV narrower."]}, "run_times": {"this_property": ["HSE06 single point with band energies (18 atoms, 12 k-points, bands at 3 k-points, spin-polarised): 33 s on 16 vCPUs (AMD EPYC).", "r²SCAN+U+rVV10 single point with independent-particle optics (18 atoms, 75 k-points, 203 bands, k·p interpolation between the k-points, spin-polarised): 71 s on 16 vCPUs (Intel Xeon).", "r²SCAN+U+rVV10 single point with independent-particle optics (18 atoms, 75 k-points, 1 k-point for the optics, 76 empty bands, spin-polarised): 57 s on 16 vCPUs (Intel Xeon).", "Together these used 43 vCPU-minutes."]}}